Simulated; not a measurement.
{"formula": "DyRh2Si2", "space_group": "I4/mmm", "property": "optical response and colour of a metal", "method": {"name": "r²SCAN", "program": "our DFT code", "known_error": "In our tests on 21 metals, its reflectance near 633 nm missed the measured one by 4 percentage points in the median, but by 19 to 28 in copper, TiN and AuAl₂, and in an earlier test by 38 in VN."}, "notes": ["The spectrum is that of independent particles, without local fields or spin–orbit coupling. The free electrons' damping isn't calculated, but taken as 0.1 eV. The transitions between bands are smeared by 0.1 eV, and their lifetimes, which would smooth peaks and dips, are left out.", "A reflectance is a flat surface's at normal incidence, and the colour is that of its mirror reflection in daylight. They and ε are means over polarisations. The film is free-standing and has that mean ε, and the sunlight is AM1.5G. The sphere is far smaller than the wavelength, and a value for a range is a mean over photon energy.", "The 4f electrons of Dy are held in the core, so every transition from or to them is missing.", "The lowest plasmon is taken as the first energy at which ε₁ rises through zero with an ε₂ under 2, or under 5 if that zero is sharp. The strongest peak of energy loss can lie far higher. Over 8 eV ε₁ often grazes zero, so the plasmon can be many eV wide, and another zero could have counted. Its energy hasn't been tested against measurement.", "The remaining notes are on the crystal's structure and ground state.", "Dy is calculated as trivalent, with its 4f electrons held in the core, so their moment and levels are left out. Its PAW file is pslibrary's, regenerated with an added f projector that was set by agreement with VASP."], "structure": {"cell": {"a": 4.034, "c": 9.937}, "sites": [["Dy", "2a", 0, 0, 0], ["Rh", "4d", 0, 0.5, 0.25], ["Si", "4e", 0, 0, 0.3778]], "relaxed_in": "r²SCAN", "starting_structure": "a calculated one from the Materials Project"}, "values": {"unscreened_plasma_energy_of_free_electrons_eV": 4.38, "least_unscreened_plasma_energy_over_polarisations_eV": 3.77, "polarisation_of_plasmon_and_onset": "along c", "lowest_plasmon_eV": 16.99, "interband_onset_eV": null, "reflectance_percent": {"450 nm": 41, "550 nm": 55, "633 nm": 57, "650 nm": 58}, "permittivity_at_633_nm": {"ε1": -2.5, "ε2": 17}, "interband_ε2": {"0.5 eV": 43, "0.75 eV": 38, "1 eV": 36, "1.25 eV": 24, "1.5 eV": 22, "2 eV": 17, "3 eV": 9.5, "5 eV": 7.0}, "plasmonic_quality_−ε1/ε2_at_633_nm": 0.15, "colour_CIELAB": {"L*": 79, "a*": -5, "b*": 13, "C*": 13}, "sunlight_absorbed_by_an_opaque_piece_percent": 42, "daylight_through_a_10_nm_film_percent": 29, "width_of_hyperbolic_range_eV": 0.0, "absorption_of_a_small_sphere_in_water_um2_per_um3": {"400 to 700 nm": 22, "700 to 1350 nm": 4.8}, "mean_interband_ε2_from_800_to_2500_nm": 32}, "ground_state": {"method": "r²SCAN", "program": "our DFT code", "energy_above_hull_meV_per_atom": 0, "magnetic_order_without_4f_moments": "none"}, "notes_on_the_results": {"notes": ["The free electrons' plasma energy is 4.38 eV (3.8 across c and 5.4 along c). The plasmon is given for light polarised along c, where the crystal conducts best. That polarisation's ε₁ first rises through zero at 2.81 eV, but with an ε₂ of 4.3 that is too damped to count as a plasmon. With such a loss a zero counts only if its width is under a fifth of its energy, and this one's width is 0.67 eV. The lowest zero that is sharp, or has little loss, is the plasmon at 16.99 eV.", "For light polarised along c, the ε₂ of the transitions between bands is already over 1 at 0.3 eV, the lowest energy that is looked at, so no onset is given. A clear window, in which it stays under 1 just above the plasmon, is looked for only where the plasmon lies under 5 eV.", "At 633 nm, depending on the polarisation, it reflects 55% across c and 60% along c, a contrast of 5 points.", "Between 0.5 and 5 eV, a small sphere of it in water absorbs with its most prominent peak at 2.63 eV, where its cross-section for each volume is 35 μm² per μm³ and ε is −2.8 + 4.5i for the polarisation that absorbs most. By 5 eV that cross-section has risen further, to 52. The sphere's plasmon needs ε₁ near −3.5 and a small ε₂.", "From 0.67 eV to 1.90 eV, ε₁ is negative for one polarisation and positive for another, and that is the widest of several such stretches. But to count as hyperbolic it has to be larger in size than ε₂ in both, and no such range is 0.05 eV wide. Within that stretch it comes nearest at 0.88 eV, where ε is 12 + 31i across c and −45 + 61i along c."]}, "run_times": {"this_property": ["Our DFT code, r²SCAN single point with independent-particle optics (5 atoms, 864 k-points, 40 empty bands): 5.2 min on 4 vCPUs (AMD EPYC)."]}}